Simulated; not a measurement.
{"material": "ScRu on Ge(001)", "family": "metallic compounds on silicon and germanium", "design": {"semiconductor": "Ge", "face": "(001)", "contact": "ScRu"}, "name": "ScRu on Ge(001)", "semiconductor": "Ge", "semiconductor_face": "(001)", "contact": "ScRu", "contact_structure": "relaxed from COD 1523180", "contact_space_group": "Pm-3m", "spin": "none, so any magnetic order is left out", "terminating_element": null, "segregated_element": null, "method": "Periodic cells of alternating semiconductor and contact, each with two interfaces and its own orientation of the contact, which takes the strain. The learned potential PET-MAD chose each cell's endings and arrangement. Our DFT code then relaxed all but the semiconductor's middle in r²SCAN (PAW, 480 eV). A barrier joins r²SCAN's Fermi level to the bulk's HSE06 band edges through the electrostatic potential in that middle, with spin–orbit coupling in the valence edge. It and the interface energy are means of the cell's two interfaces. The interface energy is against the bulk semiconductor and the strained contact, whose strain energy is the learned potential's, at the chemical potentials given, and against the pure element for any added atoms. A relaxation has settled once its forces are under 0.12 eV/Å and the next step promises under 0.03 eV, or once they are under 0.35 eV/Å and two steps have gained under 0.03 eV.", "check_against_measurements": {"summary": "This method failed its comparison with measurements on such contacts. Against published barriers of 12 compound contacts on Si and Ge, half of them sputtered nitrides and most with one reading, it was 0.30 eV off (root mean square). The difference between two contacts was 0.36 eV off, which is worse than the 0.26 eV of predicting none, and had the right sign in only 7 of 18 pairs that differ by 0.2 eV or more. Three of the nitrides, including the worst miss, had an amorphous layer at the interface, which the calculation lacks, but it fails without them too. SiGe and interface energies are unchecked. So these values are this method's, and aren't known to be a real contact's.", "properties": {}}, "known_limit": "In the comparison with measurements, six of the seven contacts on Ge whose electron barriers were calculated under 0.35 eV measure 0.49 to 0.60 eV. So a low calculated electron barrier on Ge, or a high one for holes, is probably not a real contact's.", "notes": ["every interface is clean and at 0 K; the search lets the outer 3 to 4 Å of each crystal mix, which for a reactive metal can take up most or all of the contact, as that may be only 11 Å thick", "the search is short and can miss the lowest arrangement, and the barriers have no image lowering or band bending", "the k-mesh is shifted to leave out the zone's centre, so states at a band's very edge aren't sampled; a negative barrier means that the Fermi level lies in the band, and its size is rough", "VASP supplied the band edges' small steps from the k-mesh to the true extrema, and the spin–orbit shift"], "caution": "Some of these results are doubtful; see the notes after them.", "electron_barrier_eV": 0.25, "hole_barrier_eV": 0.4, "hse06_band_gap_eV": 0.65, "interface_energy_J_per_m2": -0.27, "values_are": "means over the cells", "cells_without_a_result": 0, "barrier_standard_error_eV": 0.14, "barrier_standard_error_is": "from the 0.14 eV by which such a contact's cells usually scatter", "chemical_potentials_against_the_elements_eV": {"Ge": 0.0, "Sc": -0.58, "Ru": -0.58}, "cells": [{"contact_face": "(100)", "contact_strains_percent": [-0.6, -0.6], "area_angstrom2": 80.5, "formula": "Ge83Ru32Sc42", "electron_barrier_eV": 0.25, "hole_barrier_eV": 0.4, "interface_energy_J_per_m2": -0.27, "k_mesh": [4, 4, 1], "largest_force_eV_per_angstrom": 0.052, "relaxation_settled": true, "thickest_mixed_layer_angstrom": 3.0, "contact_atoms": 74, "contact_atoms_over_3.6_angstrom_from_the_semiconductors": 41, "structure_from_the_learned_potential": {"lattice_angstrom": [[4.013, 8.027, 0.0], [-8.027, 4.013, 0.0], [1.401, -5.718, 38.34]], "species": ["Sc", "Sc", "Sc", "Sc", "Sc", "Sc", "Sc", "Sc", "Ru", "Ru", "Ru", "Ru", "Ru", "Ru", "Ru", "Ru", "Ge", "Sc", "Sc", "Sc", "Sc", "Sc", "Sc", "Sc", "Ge", "Ge", "Ge", "Ge", "Sc", "Ge", "Sc", "Ge", "Ge", "Ge", "Ge", "Ge", "Ge", "Ge", "Ge", "Ge", "Ge", "Ge", "Ge", "Ge", "Ge", "Ge", "Ge", "Ge", "Ge", "Ge", "Ge", "Ge", "Ge", "Ge", "Ge", "Ge", "Ge", "Ge", "Ge", "Ge", "Ge", "Ge", "Ge", "Ge", "Ge", "Ge", "Ge", "Ge", "Ge", "Ge", "Ge", "Ge", "Ge", "Ge", "Ge", "Ge", "Ge", "Ge", "Ge", "Ge", "Ge", "Ge", "Ge", "Ge", "Ge", "Ge", "Ge", "Ge", "Ge", "Ge", "Ge", "Ge", "Ge", "Ge", "Ge", "Ge", "Ge", "Ge", "Ge", "Ge", "Ge", "Ge", "Sc", "Ge", "Ge", "Sc", "Ge", "Ge", "Ge", "Sc", "Sc", "Sc", "Sc", "Sc", "Sc", "Sc", "Ge", "Ru", "Ru", "Ru", "Ru", "Ru", "Ru", "Ru", "Ru", "Sc", "Sc", "Sc", "Sc", "Sc", "Sc", "Sc", "Sc", "Ru", "Ru", "Ru", "Ru", "Ru", "Ru", "Ru", "Ru", "Sc", "Sc", "Sc", "Sc", "Sc", "Sc", "Sc", "Sc", "Ru", "Ru", "Ru", "Ru", "Ru", "Ru", "Ru", "Ru"], "cartesian_positions_angstrom": [[-3.49, 2.994, -16.067], [-4.496, 6.008, -16.061], [-1.468, 7.009, -16.011], [-2.496, 10.021, -16.019], [0.51, 0.977, -16.001], [1.536, 7.988, -15.952], [2.514, 5.005, -15.964], [-0.474, 4.0, -15.921], [-5.485, 4.006, -14.374], [-2.474, 4.972, -14.364], [-0.426, 9.048, -14.332], [-1.518, 1.997, -14.32], [1.489, 2.948, -14.316], [-3.486, 8.017, -14.361], [3.53, 6.998, -14.227], [0.471, 5.991, -14.141], [-3.521, 3.082, -13.161], [-4.422, 5.971, -12.97], [-2.339, 10.05, -12.888], [-1.553, 7.088, -12.874], [2.461, 4.877, -12.855], [1.557, 8.105, -12.774], [0.554, 0.977, -12.77], [-0.71, 3.77, -12.637], [0.281, 5.931, -11.336], [-4.272, 10.804, -11.281], [-0.212, 9.43, -11.175], [-6.182, 6.679, -10.993], [-4.275, 4.18, -10.45], [-1.83, 1.912, -10.306], [-3.898, 8.079, -10.312], [-2.039, 5.98, -10.246], [-2.181, 10.204, -9.798], [2.008, 6.127, -9.691], [-2.006, 3.946, -8.729], [-6.052, 7.855, -8.63], [-6.087, 4.398, -8.54], [2.035, 8.229, -8.466], [-1.922, 7.941, -8.484], [-4.023, 3.997, -7.169], [-0.034, 3.988, -7.196], [-4.024, 7.956, -7.103], [0.014, 0.032, -7.063], [0.045, 8.053, -7.052], [-0.007, 10.061, -5.673], [-4.003, 5.964, -5.682], [-4.01, 10.016, -5.701], [-0.006, 2.029, -5.67], [0.004, 5.994, -5.708], [2.007, 6.02, -4.257], [-2.007, 2.007, -4.257], [-2.007, 6.02, -4.257], [-2.007, 10.033, -4.257], [-6.02, 6.02, -4.257], [2.007, 8.027, -2.838], [-2.007, 4.013, -2.838], [-2.007, 8.027, -2.838], [-6.02, 4.013, -2.838], [-6.02, 8.027, -2.838], [-4.013, 8.027, -1.419], [0.0, 0.0, -1.419], [0.0, 4.013, -1.419], [0.0, 8.027, -1.419], [-4.013, 4.013, -1.419], [-4.013, 10.033, 0.0], [0.0, 2.007, 0.0], [0.0, 6.02, 0.0], [0.0, 10.033, 0.0], [-4.013, 6.02, 0.0], [-2.007, 6.02, 1.419], [-2.007, 10.033, 1.419], [-6.02, 6.02, 1.419], [2.007, 6.02, 1.419], [-2.007, 2.007, 1.419], [-2.007, 8.027, 2.838], [-6.02, 4.013, 2.838], [-6.02, 8.027, 2.838], [2.007, 8.027, 2.838], [-2.007, 4.013, 2.838], [0.0, 4.013, 4.257], [0.0, 8.027, 4.257], [-4.013, 4.013, 4.257], [-4.013, 8.027, 4.257], [0.0, 0.0, 4.257], [0.006, 6.014, 5.691], [-0.039, 10.029, 5.722], [-3.979, 6.03, 5.65], [-4.075, 10.045, 5.7], [0.033, 1.994, 5.671], [-5.959, 6.12, 7.056], [-2.004, 6.05, 7.112], [-1.978, 1.922, 7.078], [1.966, 5.907, 7.173], [-2.096, 10.055, 7.155], [-1.848, 3.985, 8.429], [-5.884, 4.168, 8.467], [1.822, 7.898, 8.555], [-2.21, 8.03, 8.607], [-5.935, 7.961, 8.717], [-3.897, 3.815, 9.884], [0.089, 3.806, 10.154], [-0.225, 8.3, 10.048], [-1.943, 1.932, 10.262], [-7.118, 5.144, 10.379], [-4.052, 7.965, 10.386], [-2.38, 10.264, 10.498], [3.083, 7.4, 10.754], [-0.282, 6.182, 11.273], [-2.978, 5.555, 11.338], [2.216, 5.362, 12.657], [-5.268, 6.303, 12.745], [-2.227, 7.649, 12.787], [-4.187, 3.268, 12.792], [0.951, 8.286, 12.797], [-0.988, 4.13, 12.829], [-0.035, 1.099, 12.914], [-3.031, 10.357, 13.233], [-0.056, 6.303, 14.084], [-3.133, 5.338, 14.1], [-2.096, 2.248, 14.264], [0.978, 3.284, 14.312], [-4.105, 8.351, 14.372], [-1.07, 9.346, 14.372], [2.962, 7.262, 14.384], [-6.074, 4.282, 14.409], [-2.072, 7.284, 15.928], [1.912, 5.303, 15.938], [-1.083, 4.31, 15.92], [-4.06, 3.312, 15.977], [-5.08, 6.306, 15.991], [0.922, 8.3, 15.982], [-0.077, 1.297, 16.031], [-3.073, 10.316, 16.099], [-4.089, 8.296, 17.562], [-3.078, 5.301, 17.524], [-0.083, 6.294, 17.501], [0.926, 3.298, 17.553], [-6.082, 4.305, 17.601], [-1.067, 9.303, 17.566], [-2.082, 2.298, 17.537], [2.924, 7.303, 17.57], [-5.092, 6.305, 19.183], [-4.089, 3.294, 19.176], [-1.082, 4.297, 19.133], [-0.077, 1.29, 19.173], [-3.084, 10.314, 19.214], [-2.086, 7.306, 19.142], [0.923, 8.312, 19.143], [1.928, 5.297, 19.133], [-4.087, 8.303, 20.782], [-3.094, 5.294, 20.778], [-0.092, 6.3, 20.736], [0.927, 3.287, 20.773], [-6.094, 4.29, 20.82], [-1.091, 9.315, 20.782], [-2.089, 2.296, 20.767], [2.941, 7.308, 20.765]]}, "structure_relaxed_in_r2scan": {"lattice_angstrom": [[4.013, 8.027, 0.0], [-8.027, 4.013, 0.0], [1.418, -5.724, 38.327]], "species": ["Sc", "Sc", "Sc", "Sc", "Sc", "Sc", "Sc", "Sc", "Ru", "Ru", "Ru", "Ru", "Ru", "Ru", "Ru", "Ru", "Ge", "Sc", "Sc", "Sc", "Sc", "Sc", "Sc", "Sc", "Ge", "Ge", "Ge", "Ge", "Sc", "Ge", "Sc", "Ge", "Ge", "Ge", "Ge", "Ge", "Ge", "Ge", "Ge", "Ge", "Ge", "Ge", "Ge", "Ge", "Ge", "Ge", "Ge", "Ge", "Ge", "Ge", "Ge", "Ge", "Ge", "Ge", "Ge", "Ge", "Ge", "Ge", "Ge", "Ge", "Ge", "Ge", "Ge", "Ge", "Ge", "Ge", "Ge", "Ge", "Ge", "Ge", "Ge", "Ge", "Ge", "Ge", "Ge", "Ge", "Ge", "Ge", "Ge", "Ge", "Ge", "Ge", "Ge", "Ge", "Ge", "Ge", "Ge", "Ge", "Ge", "Ge", "Ge", "Ge", "Ge", "Ge", "Ge", "Ge", "Ge", "Ge", "Ge", "Ge", "Ge", "Ge", "Sc", "Ge", "Ge", "Sc", "Ge", "Ge", "Ge", "Sc", "Sc", "Sc", "Sc", "Sc", "Sc", "Sc", "Ge", "Ru", "Ru", "Ru", "Ru", "Ru", "Ru", "Ru", "Ru", "Sc", "Sc", "Sc", "Sc", "Sc", "Sc", "Sc", "Sc", "Ru", "Ru", "Ru", "Ru", "Ru", "Ru", "Ru", "Ru", "Sc", "Sc", "Sc", "Sc", "Sc", "Sc", "Sc", "Sc", "Ru", "Ru", "Ru", "Ru", "Ru", "Ru", "Ru", "Ru"], "cartesian_positions_angstrom": [[-3.505, 3.001, -16.059], [-4.506, 6.017, -16.054], [-1.486, 7.017, -16.024], [-2.504, 10.029, -16.035], [0.508, 0.985, -16.014], [1.523, 7.999, -15.963], [2.508, 5.004, -15.976], [-0.485, 4.004, -15.945], [-5.495, 4.017, -14.376], [-2.477, 4.977, -14.354], [-0.434, 9.048, -14.331], [-1.531, 1.992, -14.318], [1.472, 2.946, -14.305], [-3.486, 8.023, -14.357], [3.528, 7.008, -14.248], [0.461, 6.0, -14.166], [-3.54, 3.091, -13.138], [-4.427, 5.984, -12.952], [-2.349, 10.053, -12.902], [-1.549, 7.083, -12.887], [2.485, 4.895, -12.863], [1.559, 8.098, -12.765], [0.55, 0.972, -12.765], [-0.712, 3.746, -12.638], [0.272, 5.888, -11.307], [-4.223, 10.794, -11.203], [-0.229, 9.448, -11.178], [-6.216, 6.754, -11.045], [-4.276, 4.189, -10.432], [-1.82, 1.916, -10.3], [-3.921, 8.069, -10.286], [-2.013, 6.012, -10.197], [-2.158, 10.175, -9.74], [2.003, 6.141, -9.665], [-2.009, 3.963, -8.684], [-6.064, 7.854, -8.612], [-6.085, 4.387, -8.511], [2.025, 8.242, -8.461], [-1.925, 7.926, -8.44], [-4.028, 4.004, -7.145], [-0.026, 3.989, -7.164], [-4.039, 7.967, -7.091], [0.007, 0.022, -7.057], [0.057, 8.063, -7.028], [-0.005, 10.073, -5.661], [-4.0, 5.977, -5.68], [-4.013, 10.013, -5.695], [-0.006, 2.021, -5.663], [0.003, 6.0, -5.695], [2.007, 6.02, -4.257], [-2.007, 2.007, -4.257], [-2.007, 6.02, -4.257], [-2.007, 10.033, -4.257], [-6.02, 6.02, -4.257], [2.007, 8.027, -2.838], [-2.007, 4.013, -2.838], [-2.007, 8.027, -2.838], [-6.02, 4.013, -2.838], [-6.02, 8.027, -2.838], [-4.013, 8.027, -1.419], [0.0, 0.0, -1.419], [0.0, 4.013, -1.419], [0.0, 8.027, -1.419], [-4.013, 4.013, -1.419], [-4.013, 10.033, 0.0], [0.0, 2.007, 0.0], [0.0, 6.02, 0.0], [0.0, 10.033, 0.0], [-4.013, 6.02, 0.0], [-2.007, 6.02, 1.419], [-2.007, 10.033, 1.419], [-6.02, 6.02, 1.419], [2.007, 6.02, 1.419], [-2.007, 2.007, 1.419], [-2.007, 8.027, 2.838], [-6.02, 4.013, 2.838], [-6.02, 8.027, 2.838], [2.007, 8.027, 2.838], [-2.007, 4.013, 2.838], [0.0, 4.013, 4.257], [0.0, 8.027, 4.257], [-4.013, 4.013, 4.257], [-4.013, 8.027, 4.257], [0.0, 0.0, 4.257], [0.012, 6.014, 5.676], [-0.019, 10.021, 5.715], [-3.997, 6.031, 5.646], [-4.063, 10.04, 5.697], [0.013, 2.0, 5.667], [-5.985, 6.125, 7.043], [-2.002, 6.04, 7.072], [-1.982, 1.95, 7.078], [1.971, 5.899, 7.156], [-2.076, 10.014, 7.136], [-1.852, 4.015, 8.441], [-5.861, 4.143, 8.398], [1.82, 7.893, 8.52], [-2.193, 7.989, 8.602], [-5.949, 7.949, 8.72], [-3.914, 3.848, 9.888], [0.092, 3.757, 10.203], [-0.211, 8.287, 10.045], [-1.954, 1.927, 10.197], [-7.142, 5.071, 10.305], [-4.023, 7.929, 10.367], [-2.377, 10.298, 10.45], [3.041, 7.399, 10.745], [-0.276, 6.185, 11.295], [-2.963, 5.567, 11.349], [2.241, 5.38, 12.63], [-5.254, 6.341, 12.779], [-2.227, 7.686, 12.787], [-4.181, 3.274, 12.793], [0.952, 8.311, 12.81], [-0.993, 4.117, 12.817], [-0.022, 1.106, 12.901], [-3.041, 10.367, 13.209], [-0.068, 6.312, 14.096], [-3.131, 5.359, 14.109], [-2.095, 2.249, 14.267], [0.988, 3.297, 14.305], [-4.111, 8.364, 14.375], [-1.068, 9.363, 14.371], [2.952, 7.279, 14.378], [-6.073, 4.295, 14.4], [-2.064, 7.293, 15.95], [1.912, 5.312, 15.959], [-1.082, 4.306, 15.922], [-4.052, 3.317, 15.993], [-5.074, 6.308, 16.018], [0.927, 8.31, 16.002], [-0.08, 1.308, 16.037], [-3.078, 10.325, 16.096], [-4.089, 8.301, 17.546], [-3.071, 5.308, 17.524], [-0.072, 6.296, 17.501], [0.933, 3.301, 17.546], [-6.079, 4.311, 17.581], [-1.063, 9.31, 17.549], [-2.077, 2.302, 17.542], [2.922, 7.304, 17.563], [-5.082, 6.306, 19.18], [-4.08, 3.302, 19.172], [-1.079, 4.305, 19.127], [-0.071, 1.289, 19.168], [-3.079, 10.313, 19.192], [-2.076, 7.303, 19.14], [0.924, 8.307, 19.147], [1.932, 5.294, 19.143], [-4.077, 8.307, 20.782], [-3.09, 5.304, 20.777], [-0.084, 6.306, 20.744], [0.929, 3.289, 20.775], [-6.088, 4.294, 20.807], [-1.089, 9.322, 20.776], [-2.084, 2.294, 20.759], [2.95, 7.311, 20.766]]}}], "notes_on_the_results": {"notes": ["the chemical potentials given are in the middle of the range that the two crystals allow; the search could add or remove atoms at those, as if from a reservoir, and the interface energy includes what that gained; had the two crystals been their only source, with pure elements left over, the same cells would give about 0.3 J/m², or less if those elements reacted in turn", "at electron barriers under 0.28 eV the Fermi level is inside r²SCAN's own conduction band, whose electrons may hold the barrier up", "in its cell the two crystals have mixed, so the interface isn't abrupt: the barrier there is that of the mixed layer found, and not of the contact's own crystal and face, and the interface energy includes the heat of that reaction, as far as this thin cell and short search let it go"]}, "run_times": ["structure search with the learned potential PET-MAD, 3 runs (146 to 160 atoms): 648 to 951 s each on 16 vCPUs (AMD EPYC).", "r²SCAN relaxation in our DFT code (157 atoms): 322 s on 16 vCPUs (AMD EPYC).", "r²SCAN single point in our DFT code (157 atoms): 422 s on 60 vCPUs (AMD EPYC)."]}